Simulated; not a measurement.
{"formula": "UNiSb2", "space_group": "P4/nmm", "property": "Bader charges", "method": {"name": "r²SCAN, with Bader's analysis of the density", "program": "our DFT code", "known_error": "In our tests on over 100 crystals, our DFT code's and VASP's mean charges of an element differed by 0.01 e in the median, and by about 0.3 e at most, in perchlorates, where our DFT code's match a calculation with all the electrons."}, "notes": ["A Bader charge is not an oxidation state: in a salt it's usually smaller, and in an alloy it also counts how the atoms share the space.", "Our own script averages the atoms' charges, and gives any maximum of the density on a bond between two like atoms of a non-metal or metalloid to those atoms.", "Electrons between the atoms, as in an electride, count as an atom's unless the density has a maximum there.", "The values leave out spin–orbit coupling.", "The remaining notes are on the crystal's structure and ground state.", "A partly filled 5f shell has several states in r²SCAN, and a calculation can end in one that is up to 0.1 eV per atom above the lowest, with another gap and another ranking of the magnetic orders. In our tests, r²SCAN's volumes for metals with moments on uranium ran from 4% too small to 7% too large.", "DFT can miss strong correlation in the 5f bands of uranium, so the real states at the Fermi level may be quite different.", "r²SCAN can give a metal moments that are too large, or that the real one lacks, and can choose the wrong order."], "caution": "The crystal's structure or ground state is in some doubt; see the notes after the results.", "structure": {"origin_choice": 2, "cell": {"a": 4.384, "c": 9.305}, "sites": [["U", "2c", 0.25, 0.25, 0.2348], ["Ni", "2a", 0.75, 0.25, 0], ["Sb", "2b", 0.75, 0.25, 0.5], ["Sb", "2c", 0.25, 0.25, 0.8556]], "relaxed_in": "r²SCAN", "starting_structure": "a calculated one from the Materials Project"}, "values": {"mean_charges_e": {"U": 1.48, "Ni": -0.38, "Sb": -0.55}, "mean_basin_volumes_Å3": {"U": 21.7, "Ni": 13.8, "Sb": 26.9}}, "ground_state": {"method": "r²SCAN", "program": "our DFT code", "energy_above_hull_meV_per_atom": 30, "magnetic_order": "antiferromagnetic"}, "notes_on_the_results": {"notes": ["The remaining notes are on the crystal's structure and ground state.", "The ground state's moments on uranium are the spins alone, without the orbital moments that spin–orbit coupling brings. The real moments on uranium, and their order, may be quite different, and in many such metals they vanish."]}, "run_times": {"this_property": ["Our DFT code, r²SCAN single point with Bader charges (8 atoms, 486 k-points, spin-polarised): 3.7 min on 4 vCPUs (AMD EPYC)."]}}